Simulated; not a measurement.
{"formula": "PtSb2", "space_group": "Pa-3", "property": "sound speeds, the Debye temperature, and rough estimates of the thermal conductivity", "method": {"name": "Christoffel's equation for sound, starting from the crystal as relaxed in SCAN", "program": "VASP 6.6.1", "run_in": "SCAN", "by_quantity": ["Debye temperature, longitudinal speed of sound, transverse speed of sound: SCAN, from the elastic constants"], "in_general": "The elastic constants, from strained cells in the ground state's own method, give the speeds and the Debye temperature. Cahill's model gives the conductivity of a glass, and Slack's formula a rough one for the crystal, with no scattering calculated and the anharmonicity guessed from Poisson's ratio. In our test on 51 measured crystals, with r²SCAN's elastic constants, Slack's was typically off by a factor of 2.6, either way. The ground state's own program gives the stresses. Our own scripts fit the elastic constants to them, and apply the published formulas."}, "structure": {"cell": {"a": 6.46}, "sites": [["Pt", "4a", 0, 0, 0], ["Sb", "8c", 0.3747, 0.3747, 0.3747]], "relaxed_in": "SCAN", "starting_structure": "a measured one from the Crystallography Open Database"}, "values": {"longitudinal_sound_speed_of_a_polycrystal_in_km/s": 4.54, "shear_sound_speed_of_a_polycrystal_in_km/s": 2.61, "Debye_mean_of_the_sound_speeds_in_km/s": 2.88, "highest_sound_speed_in_any_direction_in_km/s": 4.87, "lowest_sound_speed_in_any_direction_in_km/s": 2.36, "acoustic_impedance_of_a_polycrystal_in_MRayl": 49.0, "Debye_temperature_from_the_elastic_constants_in_K": 304, "least_lattice_thermal_conductivity_at_300_K_by_Cahill's_model_in_W/(m_K)": 0.64, "lattice_thermal_conductivity_at_300_K_by_Slack's_formula_in_W/(m_K)": null}, "notes_on_the_results": {"notes": ["Sound, from the elastic constants by VASP's SCAN: in a polycrystal 4.54 km/s lengthwise and 2.61 in shear, from a bulk modulus of 124 GPa, a shear modulus of 73.5 GPa and a density of 10.81 g/cm³. Its acoustic impedance is 49.0 MRayl.", "The three waves' speeds in km/s are 4.87, 2.36 and 2.36 along a. Over all directions they range from 2.36 to 4.87.", "Debye temperature: 304 K, from a mean speed of 2.88 km/s, which is over the single crystal's directions and weights the slowest waves most.", "Cahill's model gives 0.64 W/(m K) at 300 K for the conductivity that its lattice would have as a glass, which is roughly the least that it could have.", "In SCAN it is a metal, whose electrons carry and scatter heat, so Slack's estimate is left out."]}, "run_times": {"this_calculation": ["The learned potential PET-OMat, finite-difference Hessian to precondition DFT's relaxation, 2 runs (12 atoms): 15 s each on 4 vCPUs (AMD EPYC).", "VASP, SCAN relaxation in a fixed cell for the elastic constants, 2 runs (12 atoms, 9×9×9 k-mesh, 4 steps): 33 to 54 min each on 32 vCPUs.", "Together these used 46 vCPU-hours."]}}